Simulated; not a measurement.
{"formula": "ScMgHf2", "space_group": "P4mm", "property": "magnetic ground state among collinear orders", "method": {"name": "r²SCAN", "program": "dft", "known_error": "On metals with no moment on V to Ni or in an f shell in our tests, it told rightly whether a magnet has a net moment or is an antiferromagnet in 4 of 7, gave moments to 7 of 18 that have no magnetic order, and made weak magnets' moments several times too large. Its competing phases and elements may have used any of our builds. Put on one zero, their energies agreed within 0.13 meV per atom in nine of ten, but about one magnetic run in fifty ended in another state."}, "notes": ["The moments are spins alone, and a site's is that within a sphere whose radius is about 0.4 of its atom's shortest bond.", "A label such as Hf1 counts that element's sites, in the structure's order.", "The values with spin–orbit coupling rest on a further run, with no atom moved and the spins started along c. All the others leave it out.", "r²SCAN can give a metal moments that are too large, or that the real one lacks, and can choose the wrong order."], "caution": "Some of these results are doubtful; see the notes after them.", "values": {"magnetic_order": "antiferromagnetic", "kind_of_order_is_decided_in_this_method": true, "net_moment_μB_per_formula_unit": 0.0, "site_moments_μB": {"Sc": [0.34, -0.34], "Hf1": [0.09, -0.09], "Hf2": [0.13, -0.13]}, "with_spin_orbit": {"sizes_of_spin_moments_μB": {"Sc": 0.35}}, "without_it_on_the_same_k_points": {"sizes_of_spin_moments_μB": {"Sc": 0.36}}, "list_of_orders": [{"order": "the ground state's order (spins opposed in none of the Sc–Sc pairs at 3.17 Å and all at 9.10 Å)", "energy_meV_per_magnetic_atom": -5.3}, {"order": "parallel spins", "energy_meV_per_magnetic_atom": 0}, {"order": "spins opposed in 1/4 of the Sc–Sc pairs at 3.17 Å and all at 9.10 Å", "energy_meV_per_magnetic_atom": 10.7}, {"order": "spins opposed in half of the Sc–Sc pairs at 3.17 Å and none at 9.10 Å (0.2 μB on Sc)", "energy_meV_per_magnetic_atom": 24}]}, "structure": {"cell": {"a": 3.172, "c": 9.103}, "sites": [["Sc", "1a", 0, 0, 0], ["Mg", "1b", 0.5, 0.5, 0.2581], ["Hf", "1a", 0, 0, 0.5121], ["Hf", "1b", 0.5, 0.5, 0.7452]], "relaxed_in": "r²SCAN", "starting_structure": "a calculated one from the Alexandria database"}, "ground_state": {"method": "r²SCAN", "program": "dft", "energy_above_hull_meV_per_atom": 44}, "notes_on_the_results": {"notes": ["By their coarse meshes of k-points, the list's energies can be several meV off.", "Spins are parallel out to 8.97 Å, and opposed in all of the Sc–Sc pairs at 9.10 Å and in none at 9.52 Å. The spins form alternating (001) layers, 9.1 Å apart.", "This is the lowest state found from eight collinear starts. The list's distances and energies, per Sc, are from rougher runs with fewer k-points, on the structure relaxed from parallel spins. With the full k-points, and relaxed only where that promised a gain, this state lies 7.4 meV per Sc below parallel spins. Relaxing this order promised next to no gain, so its structure is the one to which the parallel start relaxed. The list leaves out further states, from +25 up."]}}